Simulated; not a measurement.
{"formula": "Pb2Mn2CrO9", "space_group": "P-1", "property": "relaxed structure and formation energy", "method": {"name": "r²SCAN+U (U = 1.7 eV on Mn and 1 eV on Cr)", "program": "dft", "known_error": "On oxides and halides with a U in our tests, it missed measured formation enthalpies by 0.03 eV per atom and volumes by 1% on average. Its competing phases and elements may have used one too. Put on one zero, their energies agreed within 0.13 meV per atom in nine of ten, but about one magnetic run in fifty ended in another state."}, "notes": ["A learned potential took the relaxation's first steps, and DFT finished it. No distortion of lower symmetry was looked for, except any that an order of spins or orbitals brings, so the crystal may be unstable against one.", "The values with spin–orbit coupling rest on a further run, with no atom moved and the spins started along c. All the others leave it out. In our tests on four compounds of Pb, formation energies lay 0.12 eV per atom below measured enthalpies on average without the coupling, and 0.03 below with it.", "The hull is built from a list of measured and predicted phases of these elements, in the same method. Most of those were relaxed by a learned potential and then loosely by DFT, which in a few left the potential's cell as it was.", "The energies of the metals with a U, and of O₂, F₂ and Cl₂, each have a shift that is fitted to measured formation enthalpies.", "A label such as Pb1 counts that element's sites, in the structure's order.", "The formation energy is relative to fcc Pb, Mn's fitted energy, Cr's fitted energy and O₂'s fitted energy.", "Our list of phases has no other structure of this formula, so none was compared.", "In our tests on oxides, the gap in r²SCAN with a U missed measured ones by 0.5 eV on average, and was about as often too wide as too narrow.", "r²SCAN+U can choose the wrong magnetic order, or give one to a crystal that really has none."], "caution": "Some of these results are doubtful; see the notes after them.", "structure": {"cell": {"a": 5.018, "b": 7.582, "c": 10.391, "alpha": 91.49, "beta": 98.96, "gamma": 109.28}, "sites": [["Pb", "2i", -0.0114, 0.1072, 0.3231], ["Pb", "2i", 0.4004, 0.4626, 0.7613], ["Mn", "2i", 0.0983, 0.6955, -0.0015], ["Mn", "2i", 0.3034, 0.1055, 0.0065], ["Cr", "2i", 0.3115, 0.7348, 0.4511], ["O", "2i", 0.0509, 0.8268, 0.4353], ["O", "2i", 0.0548, 0.9066, 0.0958], ["O", "2i", 0.0792, 0.4859, 0.8963], ["O", "2i", 0.1906, 0.5146, 0.3946], ["O", "2i", 0.2412, 0.2867, 0.1091], ["O", "2i", 0.3295, 0.8904, 0.9028], ["O", "2i", 0.4528, 0.1525, 0.6347], ["O", "2i", 0.4546, 0.7618, 0.6088], ["O", "2i", 0.4677, 0.7283, 0.0897]], "relaxed_in": "r²SCAN+U (U = 1.7 eV on Mn and 1 eV on Cr)", "before_relaxation": {"source": "a measured one from the Crystallography Open Database", "space_group": "P-1", "cell": {"a": 5.028, "b": 7.586, "c": 10.281, "alpha": 91.97, "beta": 99.4, "gamma": 109.16}, "sites": [["Pb", "2i", 0.0013, 0.1126, 0.3184], ["Pb", "2i", 0.3918, 0.4604, 0.7564], ["Mn", "2i", 0.1008, 0.6968, 0.0028], ["Mn", "2i", 0.305, 0.1056, 0.0069], ["Cr", "2i", 0.307, 0.7354, 0.4544], ["O", "2i", 0.054, 0.825, 0.429], ["O", "2i", 0.064, 0.912, 0.099], ["O", "2i", 0.08, 0.494, 0.895], ["O", "2i", 0.189, 0.509, 0.386], ["O", "2i", 0.245, 0.282, 0.11], ["O", "2i", 0.33, 0.884, 0.902], ["O", "2i", 0.447, 0.151, 0.631], ["O", "2i", 0.453, 0.767, 0.614], ["O", "2i", 0.489, 0.735, 0.097]]}}, "values": {"formation_energy_eV_per_atom": -1.732, "energy_above_hull_meV_per_atom": 0, "band_gap_eV": 1.75, "gap_is_direct": false, "least_direct_gap_eV": 1.82, "density_g_per_cm3": 6.51, "volume_Å3_per_atom": 13.12, "magnetic_order": "ferromagnetic", "kind_of_order_is_decided_in_this_method": false, "net_moment_μB_per_formula_unit": 6.0, "formation_energy_with_spin_orbit_eV_per_atom": -1.682, "band_gap_with_spin_orbit_eV": 1.71, "dimensions_of_bonding": 3, "is_polar": false, "nearest_neighbours_Å": {"Cr–O": 1.62, "Mn–O": 1.84, "Pb–O": 2.32}, "neighbours": {"Pb1": "9 O at 2.54 to 2.95 Å", "Pb2": "6 O (3 at 2.32 to 2.35 and 3 at 2.76 to 2.77 Å) [1 more O at 3.03 Å]", "Mn1 and Mn2": "6 O at 1.84 to 1.98 Å [MnO₆ octahedron, angles 80 to 101°]", "Cr": "4 O (1 at 1.62, 1 at 1.63 and 2 at 1.66 Å) [CrO₄ tetrahedron]", "O1 and O7": "1 Cr at 1.62 to 1.66 Å and 2 Pb at 2.54 to 2.77 Å", "O2 and O6": "3 Mn at 1.91 to 1.98 Å and 1 Pb at 2.63 to 2.90 Å", "O3 and O9": "2 Mn at 1.84 to 1.88 Å (98 to 102° apart) and 1 Pb at 2.32 to 2.34 Å", "O4": "1 Cr at 1.63 Å and 2 Pb at 2.77 and 2.95 Å", "O5": "2 Mn at 1.85 and 1.93 Å (99° apart) and 2 Pb at 2.35 and 2.88 Å", "O8": "1 Cr at 1.66 Å and 3 Pb (1 at 2.61, 1 at 2.76 and 1 at 2.89 Å)"}, "shortest_distances_of_other_pairs_Å": {"Mn–Mn": 2.8, "Pb–Cr": 3.37, "Pb–Mn": 3.61, "Cr–Cr": 3.87, "Pb–Pb": 3.9}, "lowest_mixture_of_other_formulas": [{"formula": "PbCrO4", "space_group": "P2_1/c", "share_of_atoms": 0.429, "formation_energy_eV_per_atom": -1.692, "structure_is_from": "the Materials Project"}, {"formula": "PbMnO3", "space_group": "R-3", "share_of_atoms": 0.357, "formation_energy_eV_per_atom": -1.699, "structure_is_from": "Alexandria"}, {"formula": "MnO2", "space_group": "P4_2/mnm", "share_of_atoms": 0.214, "formation_energy_eV_per_atom": -1.836, "structure_is_from": "the Materials Project"}], "energy_above_that_mixture_meV_per_atom": -6}, "measured": ["Measured at an unlisted temperature: a = 5.028 Å, b = 7.586 Å, c = 10.281 Å, α = 91.97°, β = 99.40° and γ = 109.16° (Kampf et al., American Mineralogist, 2012; COD 9016689). The relaxed volume is 1.0% larger. In the measured cell, the relaxed fractional coordinates put every atom within 0.12 Å of its measured place.", "Measured: volume 12.99 Å³/atom (diffraction)."], "notes_on_the_results": {"notes": ["Another state ties with parallel spins, which are shown by convention.", "The lowest orders that were compared lie within 1 meV per magnetic atom of each other, so in this method the crystal would order only below about 10 K, if at all, unless other pairs of spins couple more strongly.", "Through its 9 O, Pb1 shares a face with 1 Pb, edges with 1 Pb, 3 Mn and 1 Cr, and corners with 4 Pb, 2 Mn and 4 Cr. Through its 6 O, Pb2 shares a face with 1 Pb, an edge with 1 Cr, and corners with 2 Pb (Pb–O–Pb 101 to 102°), 6 Mn and 1 Cr. Through its 6 O, Mn1 shares edges with 1 Pb and 4 Mn, and corners with 5 Pb. Through its 6 O, Mn2 shares edges with 2 Pb and 5 Mn, and corners with 3 Pb. Through its 4 O, Cr shares edges with 2 Pb, and corners with 5 Pb.", "The relaxed crystal is itself among the listed phases, one from the Materials Project, and the Materials Project or the COD lists a sample in its space group.", "The magnetic order is undecided, since the lowest states are too close to rank with confidence.", "The gap depends on the order: in r²SCAN+U and on the same k-points, another state, with opposed spins and no net moment, has a gap that is 0.27 eV wider.", "Occupations of the d shells' natural orbitals, out of 1 for each spin, with U = 1 eV on Cr and 1.7 eV on Mn: Mn1, majority 0.99 × 3, 0.50, 0.49 and minority 0.32 × 2, 0.14, 0.13, 0.11; Mn2, majority 0.99 × 3, 0.51, 0.50 and minority 0.32 × 2, 0.15, 0.11, 0.10; Cr, 0.45, 0.44 × 2, 0.43, 0.42 in both spins.", "The band gap is indirect, from the zone-boundary point k = (−0.5, 0.5, 0.5) to the zone-boundary point k = (0.5, 0, 0). Both edges of the gap belong to the majority spin. The least direct gap within one spin lies at the zone-boundary point k = (0.5, 0, 0). Here k is in the reciprocal axes of the conventional cell."]}, "run_times": {"relaxation_and_ground_state": ["The learned potential PET-OMat, first guess at the structure, which DFT may not use (28 atoms): 9 s on 4 vCPUs (Intel Xeon).", "r²SCAN+U single point, 43 runs (spin-polarised): from 11 s (28 atoms, 30 k-points, light settings) to 57 s (112 atoms, 9 k-points, light settings) on 16 vCPUs (AMD EPYC), summing to 17 min.", "r²SCAN+U single point (28 atoms, 24 k-points, light settings): 27 s on 4 vCPUs (AMD EPYC).", "r²SCAN+U relaxation, 3 runs (spin-polarised): from 35 s (28 atoms, 24 k-points, 9 steps) to 2.0 min (56 atoms, 56 k-points, 5 steps) on 16 vCPUs (AMD EPYC), summing to 3.5 min.", "r²SCAN+U single point with band energies, 4 runs (28 atoms, spin-polarised): from 19 s (24 k-points, bands at 19 k-points) to 88 s (112 k-points, bands at 132 k-points) on 16 vCPUs (AMD EPYC), summing to 3.5 min.", "r²SCAN+U+SOC single point with band energies (28 atoms, 24 k-points, bands at 19 k-points): 4.2 min on 16 vCPUs (AMD EPYC).", "Together these used 7.5 vCPU-hours."]}}